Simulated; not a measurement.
{"formula": "La3PuO6Cl3", "space_group": "P2_1", "property": "orbital make-up of the electronic states", "method": {"name": "r²SCAN+U (U = 1 eV on Pu), with Löwdin's projections of the states", "program": "dft", "known_error": "We haven't tested it with a U on an f shell, and without a U another choice of orbitals often changes a share by 10 to 60% of itself, and typically moves a centre by 0.1 eV, or by 0.3 for an early metal's d and 0.7 for a metal's p."}, "notes": ["The DFT code projects the states on free atoms' orbitals, made orthogonal by Löwdin's method, and our own script averages over energy, so counts and shares are approximate.", "A shell's centre is the mean energy of the middle 80% of its filled states, over all its element's atoms, and its marks are the means around their 10% and 90% points. Its count includes its share of the bonds, so a formally empty shell has one too.", "What a shell has below the lowest energy that is counted, as in the 2s bands of N, O and F, is left out, so its count can be short.", "Energies are from the valence-band top, and states are counted down to −12 eV. A shell may have gaps between its marks, so its centre is a mean and needn't be a level. Weight in a distant band can pull a mark far out, and the centre too.", "The U lowers the filled states of the shell that it acts on and raises the empty ones, so these figures depend on its size.", "In reality the 5f states of Pu are much changed by spin–orbit coupling and by correlation, which are left out, so their figures are only a rough guide.", "The shares of the highest filled and the lowest empty state are means over any states that are degenerate with them. Those within 0.3 eV can differ, since a flatter band nearby can outweigh that state.", "The rest of the states lies in shells that aren't named, such as most elements' outer s, or in no orbital, as between the atoms. Most metals' empty p shells aren't projected on, so their neighbours' counts and shares take in part of that weight.", "The d shells of La and Pu are wide enough to take in part of the neighbours' states, so their weight in the filled states can be too high.", "The f shell of La is empty in the free atom, so its count is mixed in from other states, and its weight in the filled states depends much on the projection.", "The remaining notes are on the crystal's structure and ground state.", "r²SCAN+U can choose the wrong magnetic order, or give one to a crystal that really has none."], "caution": "The crystal's structure or ground state is in some doubt; see the notes after the results.", "structure": {"cell": {"a": 9.515, "b": 5.617, "c": 9.567, "beta": 119.74}, "sites": [["La", "2a", 0.0802, 0, 0.1779], ["La", "2a", 0.3164, 0.9982, 0.9075], ["La", "2a", 0.3993, 0.4968, 0.5958], ["Pu", "2a", 0.3366, 0.4903, 0.1779], ["O", "2a", 0.1513, 0.7347, 0.0294], ["O", "2a", 0.1641, 0.2519, 0.0128], ["O", "2a", 0.3531, 0.2476, 0.3412], ["O", "2a", 0.3814, 0.7278, 0.3558], ["O", "2a", 0.4729, 0.73, 0.1212], ["O", "2a", 0.4876, 0.244, 0.1514], ["Cl", "2a", 0.0557, 0.5019, 0.3074], ["Cl", "2a", 0.1881, 0.5022, 0.7418], ["Cl", "2a", 0.2454, 0.0009, 0.5525]], "relaxed_in": "r²SCAN+U (U = 1 eV on Pu)", "starting_structure": "a guess, made by putting other elements into another crystal's structure, and relaxing or resizing it with learned potentials"}, "values": {"filled_shells": {"La 5d": {"electrons_per_atom": 1.1, "centre_eV": -2.92, "lower_mark_eV": -4.1, "upper_mark_eV": -1.4}, "La 4f": {"electrons_per_atom": 0.2, "centre_eV": -1.96, "lower_mark_eV": -3.4, "upper_mark_eV": -0.9}, "Pu 6d": {"electrons_per_atom": 1.5, "centre_eV": -3.59, "lower_mark_eV": -4.3, "upper_mark_eV": -2.1}, "Pu 5f": {"electrons_per_atom": 4.6, "centre_eV": -1.98, "lower_mark_eV": -3.4, "upper_mark_eV": -0.4}, "O 2p": {"electrons_per_atom": 4.6, "centre_eV": -2.45, "lower_mark_eV": -4.0, "upper_mark_eV": -1.0}, "Cl 3p": {"electrons_per_atom": 5.4, "centre_eV": -2.15, "lower_mark_eV": -3.5, "upper_mark_eV": -1.1}}, "shares_within_0.3_eV_of_the_valence_band_top_percent": {"O 2p": 47, "Pu 5f": 42, "Cl 3p": 3, "La 5d": 2, "La 4f": 1, "the rest": 4}, "shares_within_0.3_eV_of_the_conduction_band_bottom_percent": {"Pu 5f": 57, "O 2p": 33, "La 5d": 2, "La 4f": 1, "Cl 3p": 1, "Pu 6d": 1, "the rest": 5}, "shares_of_the_highest_filled_state_percent": {"O 2p": 48, "Pu 5f": 42, "La 5d": 2, "Cl 3p": 2, "La 4f": 1, "the rest": 4}, "shares_of_the_lowest_empty_state_percent": {"Pu 5f": 59, "O 2p": 29, "La 5d": 4, "La 4f": 1, "Cl 3p": 1, "the rest": 5}, "other_spins_edge_below_the_valence_band_top_eV": 0.37, "other_spins_edge_above_the_conduction_band_bottom_eV": 1.09, "top_and_bottom_have_opposite_spins": false}, "ground_state": {"method": "r²SCAN+U", "program": "dft", "energy_above_hull_meV_per_atom": 81, "magnetic_order": "ferromagnetic", "kind_of_order_is_decided_in_this_method": false}, "notes_on_the_results": {"notes": ["The remaining notes are on the crystal's structure and ground state.", "The crystal's relaxation began in space group P6_3/m with 26 atoms in the primitive cell, and didn't keep that symmetry.", "The ground state's moments on plutonium are the spins alone, without the orbital moments that spin–orbit coupling brings. The real moments on plutonium, and their order, may be quite different, or they may vanish.", "The magnetic order is undecided, since the lowest states are too close to rank with confidence.", "The electrons with a U may settle in several states, and this is the lowest that a search found in this cell. An order of f orbitals can distort a crystal far more here than it really does."]}, "run_times": {"this_property": ["r²SCAN+U single point with density of states (26 atoms, 45 k-points, 490-point k-mesh for the density of states, spin-polarised): 14 min on 16 vCPUs (Intel Xeon)."]}}